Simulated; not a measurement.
{"material": "Pm-3m ScRh₃(100) on I4₁md NbP(001)", "family": "joints between two conductors", "design": {"substrate": "NbP", "film": "ScRh3", "fit": 1}, "method": "One abrupt interface between two stoichiometric slabs in vacuum, at 0 K, with the film strained to the substrate. Indices are on the axes of each space group's standard setting. Each crystal was relaxed beforehand in r²SCAN+rVV10 in VASP. The learned potential PET-MAD ranked its faces and endings, and with D3 chose the arrangement, and but for magnetic metals and some other magnets set the film's thinning and inner displacements and each slab's far face, which DFT holds as they are. On earlier builds of our DFT code (PAW, 480 eV, dipole correction), r²SCAN+rVV10 first relaxed up to 6 Å on each side of the interface, and the same atoms of each slab alone, for up to three pairs of endings. The reported pair is the one that then had the highest work of separation less the cost of its two cuts, which is the potential's less what the bare slabs gain in DFT. The (001) of NbP is cut with its metal outermost. Wherever its bare slab's outer plane isn't yet wholly of P, the method starts that slab again with its outer bilayer slid and turned over, so that each Nb lies over an atom of P in the next bilayer, and each P over one of Nb. The film is then joined to the substrate again. PET-MAD, with D3, tries 48 placings of the two relaxed slabs as rigid bodies, and r²SCAN+rVV10 relaxes the best. That cell ends 0.51 J/m² below the first, so it's reported, and its positions from the learned potential are that placing's. In the reported joined cell, NbP's outer plane is wholly of P. The other bare slab is the search's own, and may not be its lowest.", "check_against_measurements": {"summary": "The works were compared with published values for 30 pairs. The 6 pairs of solid elements, whose values rest on estimated surface energies, were 0.27 J/m² off (root mean square), but the 24 of a metal on a carbide, nitride or boride, mostly measured as liquid drops and then raised by 28% (the median by which the solid metals' calculated surface energies exceed their liquids' measured surface tensions), were 1.3 J/m² too high on average, and their differences hardly beat predicting none (1.15 against 1.26 J/m²). The work functions of 41 faces, nearly all of elements, were 0.31 eV off, and 0.11 eV too low on average. Works between other compounds, and the distance, are unchecked. About a fifth of the library was added after this comparison: most of its magnets, ordered alloys and semimetals, every crystal of over 24 atoms, and those with Pr, Nd or a noble gas.", "properties": {"work of separation": {"bar": "missed, with an error in a change of 1.18 J/m², against a bar of 0.45 and 1.44 for predicting no change", "least_change_taken_as_resolved": "1.45 J/m²"}, "contact potential": {"bar": "missed, with an error in a change of 0.41 eV, against a bar of 0.30 and 0.82 for predicting no change", "least_change_taken_as_resolved": "0.45 eV"}}}, "warnings": ["Nothing tests how far the two crystals would react in time, or whether this interface could be grown. Other faces, endings or oxygen contents can give very different values."], "caution": "Some of these results are doubtful; see the notes after them.", "substrate": {"formula": "NbP", "space_group": "I4_1md", "lattice_lengths_A": [3.334, 3.334, 11.399], "face": "(001)", "cells_in_the_ending": 1, "outer_planes_before_relaxing": "Nb, P at 0.9 Å, Nb at 2.8 Å", "on_the_relaxed_bare_face": "each element's outermost atom lies at a depth of 0.0 Å for P and 0.8 Å for Nb", "bare_work_function_eV": 4.59}, "film": {"formula": "ScRh3", "space_group": "Pm-3m", "lattice_lengths_A": [3.891, 3.891, 3.891], "face": "(100)", "cells_in_the_ending": 1, "outer_planes_before_relaxing": "Rh₂, ScRh at 1.9 Å", "on_the_relaxed_bare_face": "each element's outermost atom lies at a depth of 0.0 Å for Rh and 2.0 Å for Sc", "note": "The lattice lengths are the unstrained crystal's, and the bare levels the strained film's.", "bare_work_function_eV": 4.98}, "fit": "4 cells of ScRh₃(100) on 5 of NbP(001), with [001] along [2-10], in 55.6 Å² and 98 atoms; the film is strained by −4.2% and −4.2% in the plane and +4.8% along its normal", "values": {"work_of_separation_J_per_m2": 4.08, "shortest_distance_across_A": 2.24, "contact_potential_eV": 0.38}, "standard_errors": {}, "definitions": {"work_of_separation_J_per_m2": "The energy to part the interface into two relaxed slabs, with the film still strained.", "shortest_distance_across_A": "The shortest distance between an atom of the substrate and one of the film.", "contact_potential_eV": "The film's work function less the substrate's, on the bare faces that join."}, "search": ["the learned potential PET-MAD, with D3's dispersion, relaxed 32 placings of 2 pairs of endings, and has a work of separation of 5.30 J/m² for the first joined cell, against its own bare slabs", "NbP ends, before relaxing and in one cell of its face, in Nb, P at 0.9 Å, Nb at 2.8 Å", "ScRh₃ ends, before relaxing and in one cell of its face, in Rh₂, ScRh at 1.9 Å"], "other_endings": ["ranked 1.10 J/m² behind, before the first pair was started again, was the pair with ScRh₃ ending in ScRh, Rh₂ at 1.9 Å", "only the first pair of endings was started again, so the others' values aren't given"], "bonding": "shortest distance across 2.24 Å (Rh–P, the film's atom first); contacts within 1.17 times their covalent radii and 0.7 Å of both atoms' shortest: Rh–P 28.8 per nm² at 2.24–2.89 Å, Rh–Nb 9.0 per nm² at 2.92–2.97 Å", "structure": {"cell_A": [[3.334, 6.669, 0.0], [-6.669, 3.334, 0.0], [0.0, 0.0, 38.4]], "symbols": "P Nb P Nb P Nb P Nb P Nb P Nb P Nb P Nb P Nb P Nb P Nb P Nb P Nb P Nb P Nb P Nb P Nb P Nb P Nb P Nb P Nb P Nb P Nb P Nb P Nb Sc Rh Rh Rh Sc Rh Rh Rh Sc Rh Rh Rh Sc Rh Rh Rh Sc Rh Rh Rh Sc Rh Rh Rh Sc Rh Rh Rh Sc Rh Rh Rh Sc Rh Rh Rh Sc Rh Rh Rh Sc Rh Rh Rh Sc Rh Rh Rh", "substrate_atoms": 50, "positions_from_the_learned_potential_A": [[-1.67, 4.99, 7.14], [0.0, 6.66, 8.03], [-3.33, 4.99, 9.96], [-1.67, 6.66, 10.93], [-3.33, 3.33, 12.82], [-1.67, 5.0, 13.76], [-1.67, 3.33, 15.66], [0.0, 5.0, 16.53], [0.0, 5.0, 19.24], [1.67, 6.67, 18.4], [-1.67, 8.33, 7.14], [-3.33, 3.33, 8.03], [-3.33, 8.33, 9.96], [-5.0, 3.33, 10.93], [-3.33, 6.67, 12.82], [-1.67, 8.34, 13.76], [-1.67, 6.67, 15.66], [0.0, 8.34, 16.53], [-3.33, 8.34, 19.24], [-5.0, 3.33, 18.4], [-5.0, 4.99, 7.14], [-3.33, 6.66, 8.03], [0.0, 1.66, 9.96], [-5.0, 6.66, 10.93], [-6.67, 3.33, 12.82], [-5.0, 5.0, 13.76], [-5.0, 3.33, 15.66], [-3.33, 5.0, 16.53], [0.0, 1.67, 19.24], [-1.67, 6.67, 18.4], [1.67, 4.99, 7.14], [-3.33, 9.99, 8.03], [0.0, 4.99, 9.96], [1.67, 6.66, 10.93], [-0.0, 3.33, 12.82], [1.67, 5.0, 13.76], [-5.0, 6.67, 15.66], [-3.33, 8.34, 16.53], [-3.33, 5.0, 19.24], [1.67, 3.33, 18.4], [-1.67, 1.66, 7.14], [0.0, 3.33, 8.03], [0.0, 8.33, 9.96], [-1.67, 3.33, 10.93], [-0.0, 6.67, 12.82], [-1.67, 1.67, 13.76], [1.67, 6.67, 15.66], [0.0, 1.67, 16.53], [-3.33, 1.67, 19.24], [-1.67, 3.33, 18.4], [-0.08, 5.13, 31.26], [2.43, 5.96, 31.21], [0.76, 6.79, 29.21], [1.59, 4.29, 29.21], [-0.08, 5.13, 27.18], [2.42, 5.96, 27.2], [0.77, 6.79, 25.17], [1.58, 4.28, 25.14], [-0.11, 5.0, 22.95], [2.33, 6.01, 23.21], [0.49, 6.93, 21.12], [1.97, 4.69, 21.01], [-1.74, 1.79, 31.26], [0.76, 2.63, 31.21], [-0.91, 3.46, 29.21], [-0.08, 0.96, 29.21], [-1.75, 1.79, 27.18], [0.76, 2.63, 27.2], [-0.93, 3.47, 25.14], [-0.08, 0.98, 25.14], [-1.67, 1.9, 22.95], [0.84, 2.58, 23.23], [-0.27, 3.14, 20.93], [-0.16, 0.43, 21.01], [-3.41, 6.8, 31.26], [-0.91, 7.63, 31.21], [-2.58, 8.46, 29.21], [-1.74, 5.96, 29.21], [-3.41, 6.8, 27.18], [-0.91, 7.63, 27.2], [-2.6, 8.47, 25.14], [-1.75, 5.98, 25.14], [-3.34, 6.9, 22.95], [-0.83, 7.58, 23.23], [-1.93, 8.15, 20.93], [-1.83, 5.44, 21.01], [-5.08, 3.46, 31.26], [-2.57, 4.3, 31.21], [-4.24, 5.13, 29.21], [-3.41, 2.62, 29.21], [-5.08, 3.46, 27.18], [-2.58, 4.29, 27.2], [-4.24, 5.12, 25.17], [-3.43, 2.62, 25.14], [-5.11, 3.34, 22.95], [-2.67, 4.34, 23.21], [-4.51, 5.26, 21.12], [-3.03, 3.02, 21.01]], "relaxed_positions_A": [[-1.67, 4.99, 7.14], [0.0, 6.66, 8.03], [-3.33, 4.99, 9.96], [-1.67, 6.66, 10.93], [-3.33, 3.33, 12.82], [-1.67, 5.0, 13.76], [-1.66, 3.34, 15.65], [0.0, 5.0, 16.55], [-0.0, 5.05, 19.47], [1.68, 6.64, 18.39], [-1.67, 8.33, 7.14], [-3.33, 3.33, 8.03], [-3.33, 8.33, 9.96], [-5.0, 3.33, 10.93], [-3.33, 6.67, 12.82], [-1.67, 8.34, 13.76], [-1.66, 6.67, 15.66], [0.01, 8.34, 16.53], [-3.33, 8.31, 19.17], [-5.0, 3.35, 18.46], [-5.0, 4.99, 7.14], [-3.33, 6.66, 8.03], [0.0, 1.66, 9.96], [-5.0, 6.66, 10.93], [-6.67, 3.33, 12.82], [-5.0, 5.0, 13.76], [-5.0, 3.33, 15.68], [-3.33, 5.01, 16.53], [-0.02, 1.7, 19.18], [-1.63, 6.67, 18.35], [1.67, 4.99, 7.14], [-3.33, 9.99, 8.03], [0.0, 4.99, 9.96], [1.67, 6.66, 10.93], [0.0, 3.33, 12.82], [1.67, 5.0, 13.76], [-5.0, 6.67, 15.66], [-3.33, 8.33, 16.52], [-3.26, 5.03, 19.27], [1.67, 3.32, 18.4], [-1.67, 1.66, 7.14], [0.0, 3.33, 8.03], [0.0, 8.33, 9.96], [-1.67, 3.33, 10.93], [0.0, 6.67, 12.82], [-1.67, 1.67, 13.76], [1.67, 6.67, 15.67], [-0.0, 1.67, 16.52], [-3.3, 1.64, 19.24], [-1.67, 3.36, 18.33], [-0.1, 5.1, 31.39], [2.4, 5.93, 31.35], [0.73, 6.76, 29.35], [1.56, 4.26, 29.35], [-0.1, 5.1, 27.31], [2.4, 5.93, 27.33], [0.74, 6.76, 25.29], [1.56, 4.25, 25.28], [-0.07, 5.02, 23.17], [2.36, 5.99, 23.33], [0.5, 7.01, 21.09], [1.96, 4.76, 20.97], [-1.77, 1.76, 31.39], [0.73, 2.6, 31.35], [-0.94, 3.43, 29.35], [-0.1, 0.93, 29.35], [-1.77, 1.76, 27.31], [0.73, 2.59, 27.33], [-0.96, 3.44, 25.28], [-0.1, 0.94, 25.29], [-1.76, 1.84, 23.11], [0.75, 2.55, 23.33], [-0.29, 3.23, 20.91], [-0.15, 0.49, 21.06], [-3.44, 6.76, 31.39], [-0.93, 7.6, 31.35], [-2.6, 8.43, 29.35], [-1.77, 5.93, 29.35], [-3.44, 6.76, 27.31], [-0.94, 7.6, 27.33], [-2.62, 8.44, 25.28], [-1.77, 5.94, 25.29], [-3.42, 6.85, 23.13], [-0.91, 7.53, 23.33], [-1.93, 8.25, 20.94], [-1.82, 5.58, 21.08], [-5.1, 3.43, 31.39], [-2.6, 4.26, 31.35], [-4.27, 5.09, 29.35], [-3.44, 2.59, 29.35], [-5.11, 3.43, 27.31], [-2.6, 4.26, 27.33], [-4.26, 5.09, 25.29], [-3.44, 2.57, 25.28], [-5.06, 3.36, 23.14], [-2.63, 4.31, 23.32], [-4.56, 5.36, 21.1], [-3.05, 3.14, 20.92]], "largest_force_eV_per_A": 0.074}, "notes_on_the_results": {"warnings": ["The joined cell has rearranged, moving an atom of Nb in NbP by 2.0 Å, and another search could end elsewhere.", "Alone, the slab of NbP has rearranged, moving an atom of Nb by 2.0 Å, much as in the joined cell. Its bare levels are that slab's, and the work is measured against it.", "The new slab is one more start, and not a search of the face's reconstructions, and the second joined cell is one more placing. A lower joined cell would have a higher work, and could have another line-up and dipole. The comparison with measurements had each search's own bare slabs and joined cell, so it doesn't test a work that is found this way.", "The pairs of endings were ranked before this one was started again, and another could come first if it were too. The standard errors don't allow for that, or for a tie between endings."]}, "run_times": ["structure search with the learned potential PET-MAD and D3 (98 atoms): 227 s on 16 vCPUs (AMD EPYC).", "r²SCAN+rVV10 relaxation of a slab in our DFT code, 5 runs (48 to 98 atoms): 31 to 148 s each on 16 vCPUs (AMD EPYC).", "r²SCAN+rVV10 single point of a slab in our DFT code, 5 runs (48 to 98 atoms): 44 to 116 s each on 16 vCPUs (AMD EPYC, Intel Xeon).", "r²SCAN+rVV10 single point of a slab in our DFT code, 2 runs (98 atoms): 89 to 102 s each on 16 vCPUs (AMD EPYC).", "r²SCAN+rVV10 single point of a slab in our DFT code, 3 runs (48 to 50 atoms): 54 to 86 s each on 8 vCPUs (Intel Xeon).", "r²SCAN+rVV10 relaxation of a slab in our DFT code (50 atoms): 161 s on 8 vCPUs (Intel Xeon).", "search of a film's placings with the learned potential PET-MAD and D3 (98 atoms): 80 s on 16 vCPUs (Intel Xeon).", "r²SCAN+rVV10 relaxation of a slab in our DFT code (98 atoms): 187 s on 16 vCPUs (AMD EPYC)."]}